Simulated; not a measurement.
{"formula": "Ge5Si11", "space_group": "P1", "property": "point defect", "of": {"defect": "Sb on Ge's site", "site": ["Ge", "1a", 0.4946, 0.4347, 0.6924]}, "method": {"name": "HSE06 supercell at one k-point, with the atoms held where r²SCAN left them after a search in PBEsol, and corrected for its size", "program": "VASP 6.6.1, with our DFT code for the band gap and the permittivities, and pydefect 0.10.1 for the correction", "known_error": "Twenty donors' levels were 0.13 eV from measured ones on average, but the eight deeper than 0.1 eV were 0.3 off and the worst 1.2."}, "notes": ["Only the nearest neighbours are listed, so longer bonds may be left out.", "A shallow level's depth isn't the hybrid's own, since the model takes its mass and permittivity from the study in r²SCAN."], "caution": "Some of these results are doubtful; see the notes after them.", "values": {"host_band_gap_eV": 1.08, "stable_charges": [1, 0], "further_charges_may_be_stable": true, "transition_levels": [{"charges": "+1/0", "above_valence_band_eV": 1.05, "below_conduction_band_eV": 0.02, "kind": "shallow donor"}]}, "structure": {"cell": {"a": 6.746, "b": 10.303, "c": 10.304, "alpha": 81.78, "beta": 83.73, "gamma": 70.9}, "sites": [["Ge", "1a", 0, 0, 0], ["Ge", "1a", 0.0012, 0.2508, 0.2502], ["Ge", "1a", 0.0026, 0.8747, 0.3741], ["Ge", "1a", 0.3693, 0.6746, 0.7389], ["Ge", "1a", 0.3714, 0.4253, 0.4812], ["Ge", "1a", 0.3719, 0.0438, 0.6136], ["Ge", "1a", 0.4946, 0.4347, 0.6924], ["Ge", "1a", 0.5025, 0.1852, 0.4356], ["Ge", "1a", 0.8723, 0.7317, 0.5513], ["Ge", "1a", 0.8784, 0.3564, 0.674], ["Si", "1a", 0.0007, 0.6251, 0.1264], ["Si", "1a", 0.0001, 0.375, 0.8794], ["Si", "1a", 0.3711, 0.2931, 0.8656], ["Si", "1a", 0.3738, 0.547, 0.1103], ["Si", "1a", 0.3793, 0.17, 0.2312], ["Si", "1a", 0.3799, 0.7965, 0.3584], ["Si", "1a", 0.379, 0.9192, 0.9876], ["Si", "1a", 0.4967, 0.8105, 0.562], ["Si", "1a", 0.4994, 0.3132, 0.0637], ["Si", "1a", 0.4984, 0.0608, 0.8182], ["Si", "1a", 0.5018, 0.9369, 0.188], ["Si", "1a", 0.502, 0.5654, 0.3093], ["Si", "1a", 0.5016, 0.6868, 0.9424], ["Si", "1a", 0.8707, 0.2367, 0.0467], ["Si", "1a", 0.8692, 0.9836, 0.7971], ["Si", "1a", 0.8729, 0.8577, 0.1716], ["Si", "1a", 0.8732, 0.4874, 0.2966], ["Si", "1a", 0.874, 0.608, 0.9261], ["Si", "1a", 0.878, 0.1089, 0.4239], ["Si", "1a", 0.9922, 0.7503, 0.7564], ["Si", "1a", 0.9958, 0.4991, 0.4983], ["Si", "1a", 0.9956, 0.1209, 0.6269]], "relaxed_in": "r²SCAN", "starting_structure": "a calculated one from the Open Quantum Materials Database"}, "ground_state": {"method": "r²SCAN", "program": "our DFT code", "energy_above_hull_meV_per_atom": 7, "magnetic_order": "none"}, "notes_on_the_results": {"notes": ["Charges from +1 to −1 were calculated, in a supercell of 64 atoms whose images lie 10.3 Å apart. There, at one mean-value k-point, away from Γ, VASP relaxed ten defect structures with PBEsol, and then, with r²SCAN, the best at each charge that the defect held. A relaxation stops, often at its first step in the second functional, once it is predicted to gain under 4 meV more in the first or 8 meV in the second, and that gain is counted. One that runs out of steps may have up to 50 meV left. The size correction (after Kumagai and Oba) uses a static permittivity of 12.6 to 12.7 by axis. Of three sites it is on the one that is lowest at a charge of +1, by 0.04 and 0.07 eV in PBEsol. Its other charges were started only there, and on another site its levels may differ. Of the ten sites that Ge has, only three were calculated.", "VASP then ran HSE06 on two of the defect's structures and on the perfect cell, with the atoms held. Those are the states that were stable in r²SCAN or might become so, and the hybrid hasn't tested any other charge. The valence-band top is the perfect cell's highest level, moved by r²SCAN's step from its k-point to the true top, and the gap of 1.1 eV is HSE06's by our DFT code.", "As the Fermi level rises through the gap, the defect's charge goes from +1 to 0. (+1/0) is shallow: no deeper state of its electron was found, and a hydrogen-like model with a calculated band mass of 0.28 free-electron masses binds it by roughly 0.024 eV. No negative state was found to be stable in the gap.", "Counting from the valence-band top, the study from r²SCAN's energies, in the same gap, has (+1/0) shallow, about 0.024 eV from the conduction-band bottom by a hydrogen-like model.", "At a charge of +1, it has 1 Si at 2.56 Å and 3 Ge at 2.61 Å, where Ge had 1 Si at 2.39 Å and 3 Ge at 2.44 Å.", "In HSE06 some of the charge is in a band at a charge of 0, so that state is left out.", "At a charge of −1 the extra electrons spread widely from each of the search's usual starting structures that settled in PBEsol, whose conduction band lies too low. So four distorted starting structures were relaxed again at a k-point where that band lies 0.53 eV higher. None gave a settled structure with those electrons localised in the gap. A DX centre isn't ruled out.", "These further numbers aren't settled. A state at a charge of 0 isn't counted, since some of the charge is in a band. If it is counted, then by HSE06's own states, at +1 and 0, (+1/0) lies 0.23 eV below the conduction-band bottom. The energy of so spread an electron depends on the cell. At its one k-point, the perfect crystal's lowest empty level lies 0.05 eV above the conduction-band bottom, and the electron gains up to 0.10 eV by exchange with itself.", "The remaining notes are on the crystal's structure and ground state.", "At its size, the gap in r²SCAN is typically 20 to 40% too narrow, by our tests, and can be under half the real one."]}, "run_times": {"this_property": ["Our DFT code, r²SCAN single point (32 atoms, 18 k-points): 14 s on 16 vCPUs (AMD EPYC).", "Our DFT code, HSE06 single point with band energies (32 atoms, 16 k-points, bands at 7 k-points): 7.6 min on 32 vCPUs (AMD EPYC).", "Our DFT code, r²SCAN single point with band energies (32 atoms, 32 k-points, bands at 4 k-points): 20 s on 16 vCPUs (AMD EPYC).", "Our DFT code, r²SCAN DFPT Γ-point phonons, permittivity and Born charges with their ground state (32 atoms, 40 k-points, 105-point k-mesh for the density and further k-points of its own for the field's response): 24 min on 16 vCPUs (AMD EPYC).", "pydefect, finite-size charge corrections, 10 runs: 2 to 3 s each on 4 vCPUs (AMD EPYC), summing to 29 s.", "Its runs, timed or not, include those on the perfect crystal, and the semilocal search for the defect's structures."]}}